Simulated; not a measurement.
{"formula": "IrI3", "space_group": "R-3", "property": "refractive index and optical absorption", "method": {"name": "r²SCAN+rVV10 by independent particles, moved to HSE06's gap, without excitons, local fields, phonons or spin–orbit coupling", "program": "dft", "known_error": "In our tests on 54 crystals with direct gaps over 1.2 eV, it missed the refractive index measured below the gap by 3% on average, while Abbe numbers were about a quarter too high, and absorption near the edge was often only half the measured."}, "notes": ["Local fields would lower the index and the absorption most for light polarised perpendicular to its layers. In our tests on four layered semiconductors, that index less the one within the layers was 0.2 to 0.6 too high, so a large birefringence may be half the real one, and a small one many times too small or of the wrong sign. If p, d or f levels of Ir and I form a band edge, spin–orbit coupling mixes them, which can brighten a weak or forbidden transition, though not one that parity forbids.", "The onsets share the error of HSE06's gap. In our tests on nine compounds of Pd, Pt or Ir without moments, none an oxide, fluoride or chloride, HSE06 missed the measured gap by 0.3 eV on average, either way.", "Coordinates of k are in the reciprocal axes of the conventional cell.", "The remaining notes are on the crystal's structure and ground state.", "In our tests on compounds of Rh, Ir, Pd, Pt or Au with oxygen or a halogen, the gap in r²SCAN+rVV10 was typically 30 to 50% narrower than HSE06's, which may itself be too wide."], "caution": "Some of these results are doubtful; see the notes after them.", "structure": {"cell": {"a": 6.827, "c": 19.474}, "sites": [["Ir", "6c", 0, 0, 0.166], ["I", "18f", 0.0023, 0.353, 0.4232]], "relaxed_in": "r²SCAN+rVV10", "starting_structure": "a calculated one from the Alexandria database"}, "values": {"refractive_index_at_long_wavelengths": 2.68, "electronic_permittivity": 7.2, "refractive_index_at_589_nm": 3.04, "refractive_index_at_589_nm_by_polarisation": {"across c": 3.12, "along c": 2.87}, "birefringence_at_long_wavelengths": 0.188, "birefringence_at_589_nm": 0.257, "abbe_number": null, "onset_of_direct_absorption_at_1_per_μm_eV": 2.44, "onset_above_band_gap_eV": 0.13, "onset_of_direct_absorption_at_10_per_μm_eV": 2.67, "direct_absorption_at_589_nm_per_μm": 0, "efficiency_of_an_ideal_solar_cell_0.5_μm_thick_by_direct_absorption_percent": 12.7}, "ground_state": {"method": "r²SCAN+rVV10", "program": "dft", "energy_above_hull_meV_per_atom": 0, "magnetic_order": "none"}, "notes_on_the_results": {"notes": ["Every transition is moved up by 0.80 eV, which makes the least direct gap 2.44 eV, as in HSE06. The band gap in HSE06 is 2.31 eV, and without phonons nothing is absorbed between the two.", "The transition across r²SCAN+rVV10's least direct gap, at a point near k = (0.38, −0.36, 1.49), is weak: its Kane energy 2|p|²/m is 0.16 eV, as a mean over polarisations (0.21 across c and 0.08 along c). The first transition at that point whose mean Kane energy is 1 eV or more lies 2.02 eV higher.", "The polarisations' onsets lie close together: their spread, from where one reaches 1 per μm to where all do, is 0.02 eV.", "Up to 9 eV, the mean ε₂, smoothed by 0.1 eV, has peaks of 8.3 at 3.2 eV, 8.0 at 3.7 eV, 8.8 at 4.2 eV and 7.0 at 7.3 eV.", "The mean index rises by 0.5208 from 656 to 486 nm, for an Abbe number of 3.9, which doesn't count, since the crystal absorbs at or near those wavelengths.", "Sunlight (AM1.5G) offers 8.8 mA/cm² above the band gap of 2.31 eV, of which a film 500 nm thick on a mirror, with no reflection at its front, absorbs 6.9 by direct transitions. With only the radiative loss of a perfect absorber with that gap, a film's efficiency would be 12.7%.", "Spin–orbit coupling, which is left out, narrows the least direct gap by 0.18 eV, and may move the onsets by as much."]}, "run_times": {"this_property": ["HSE06 single point with band energies (8 atoms, 50 k-points, bands at 4 k-points): 48 s on 16 vCPUs (Intel Xeon).", "r²SCAN+rVV10 single point with independent-particle optics (8 atoms, 4×4×4 k-mesh, 124 bands, k·p interpolation between the k-points): 66 s on 4 vCPUs (Intel Xeon).", "r²SCAN+rVV10 single point with independent-particle optics (8 atoms, 4×4×4 k-mesh, 1 k-point for the optics, 27 empty bands): 38 s on 4 vCPUs (Intel Xeon).", "Together these used 20 vCPU-minutes."]}}